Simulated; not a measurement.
{"formula": "Fe2Mo3O12", "space_group": "Pbcn", "property": "surface energy and band edges", "of": {"face": "(0 0 1)", "termination": "0.5 O (out of MoO), with half a plane of O at 0.55 Å, O at 0.75 Å, half a plane of Mo at 1.25 Å, half a plane of O at 1.96 Å, MoO0.5 (out of MoO) at 2.47 Å, O at 2.69 Å, O at 2.83 Å, Fe at 3.26 Å, O at 3.50 Å, O at 3.70 Å, Fe at 3.94 Å, O at 4.37 Å, O at 4.51 Å and MoO at 4.72 Å beneath it as cut"}, "method": {"name": "r²SCAN+U (U = 2.5 eV on Fe and 2.7 eV on Mo) on a slab", "program": "dft"}, "notes": ["The cut isn't flat, but goes round some atoms.", "The cut breaks 6.7 Fe–O (1.99 to 2.01 Å) bonds per nm², for the two new faces together.", "With a U, the d or f electrons at a face may have several states, and no other was sought.", "The slab is bare and stoichiometric. A learned potential (PET-OMat) chose its cut and starting positions, from which r²SCAN+U relaxed it, with its middle held.", "The remaining notes are on the crystal's structure and ground state.", "In our tests on oxides, the gap in r²SCAN with a U missed measured ones by 0.5 eV on average, and was about as often too wide as too narrow.", "r²SCAN+U can choose the wrong magnetic order, or give one to a crystal that really has none."], "caution": "Some of these results are doubtful; see the notes after them.", "values": {"surface_energy_J_per_m2": null, "ionisation_energy_eV": null, "electron_affinity_eV": null}, "structure": {"cell": {"a": 12.863, "b": 9.324, "c": 9.394}, "sites": [["Fe", "8d", 0.1198, 0.2508, 0.0364], ["Mo", "4c", 0, 0.5227, 0.25], ["Mo", "8d", 0.1457, 0.0992, 0.3776], ["O", "8d", 0.0239, 0.1747, 0.418], ["O", "8d", 0.0568, 0.37, 0.8832], ["O", "8d", 0.0967, 0.4118, 0.175], ["O", "8d", 0.1405, 0.0881, 0.9031], ["O", "8d", 0.1754, 0.133, 0.1971], ["O", "8d", 0.2409, 0.1751, 0.4897]], "relaxed_in": "r²SCAN+U (U = 2.5 eV on Fe and 2.7 eV on Mo)", "starting_structure": "a calculated one from the Materials Project", "slab": {"atoms": 136, "thickness_A": 18.8, "surface_cell": {"a": 9.32, "b": 12.86, "gamma": 90.0}}}, "ground_state": {"method": "r²SCAN+U", "program": "dft", "energy_above_hull_meV_per_atom": 0, "magnetic_order": "antiferromagnetic"}, "notes_on_the_results": {"notes": ["More than 3.5 Å below the face, neighbouring atoms move 0.6 Å against each other as the slab relaxes, so it may no longer be a piece of this crystal. So its figures are unreliable, and none is given as a value."], "on_the_method": {"known_error": "None applies, since it gives no value."}}, "run_times": {"this_property": ["The learned potential PET-OMat, first guess at the structure, which DFT may not use (68 atoms): 12 s on 4 vCPUs (Intel Xeon).", "The learned potential PET-OMat, screening and relaxations of candidate slabs, 6 runs: from 7 s (at most 96 atoms) to 22 min (at most 200 atoms, 8 faces) on 16 vCPUs (AMD EPYC), summing to 45 min.", "r²SCAN+U relaxation in a fixed cell, 4 runs (4 k-points, spin-polarised, cell with vacuum): from 1.7 min (68 atoms, 6 steps) to 12 min (136 atoms, 14 steps) on 16 vCPUs (Intel Xeon), summing to 35 min.", "r²SCAN+U single point, 8 runs (spin-polarised): from 38 s (68 atoms, 18 k-points) to 6.9 min (136 atoms, 9 k-points, cell with vacuum) on 16 vCPUs (Intel Xeon), summing to 23 min.", "r²SCAN+U single point with band energies, 2 runs (spin-polarised): 26 s (68 atoms, 8 k-points, bands at 1 k-point) and 13 min (136 atoms, 9 k-points, bands at 12 k-points, cell with vacuum) on 16 vCPUs.", "HSE06 single point with band energies (68 atoms, 4 k-points, bands at 3 k-points, spin-polarised): 89 s on 32 vCPUs (AMD EPYC).", "HSE06 single point (68 atoms, 4 k-points, spin-polarised, cell with vacuum): 5.7 min on 16 vCPUs (Intel Xeon).", "Together these used 33 vCPU-hours.", "These runs were for 3 cuts of its faces together."]}}